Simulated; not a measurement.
{"formula": "Ca2RhNbO6", "space_group": "P2_1/c", "property": "orbital make-up of the electronic states", "method": {"name": "r²SCAN, with Löwdin's projections of the states", "program": "our DFT code", "known_error": "In our tests on 61 crystals, our DFT code and VASP agreed within 0.05 eV on a centre and 1 point on a share nine times in ten, but another choice of orbitals often changes a share by 10 to 60% of itself, and typically moves a centre by 0.1 eV, or by 0.3 for an early metal's d and 0.7 for a metal's p."}, "notes": ["Our DFT code projects the states on free atoms' orbitals, made orthogonal by Löwdin's method, and our own script averages over energy, so counts and shares are approximate.", "A shell's centre is the mean energy of the middle 80% of its filled states, over all its element's atoms, and its marks are the means around their 10% and 90% points. Its count includes its share of the bonds, so a formally empty shell has one too.", "What a shell has below the lowest energy that is counted, as in the 2s bands of N, O and F, is left out, so its count can be short.", "Energies are from the valence-band top, and states are counted down to −12 eV. A shell may have gaps between its marks, so its centre is a mean and needn't be a level. Weight in a distant band can pull a mark far out, and the centre too.", "The shares of the highest filled and the lowest empty state are means over any states that are degenerate with them. Those within 0.3 eV can differ, since a flatter band nearby can outweigh that state.", "The rest of the states lies in shells that aren't named, such as most elements' outer s, or in no orbital, as between the atoms. Most metals' empty p shells aren't projected on, so their neighbours' counts and shares take in part of that weight.", "The empty d shell of Ca is projected on for the shares, and not for the counts.", "The d shell of Ca is wide enough to take in part of the neighbours' states, so its weight in the filled states can be too high.", "The remaining notes are on the crystal's structure and ground state.", "In our tests on compounds of Rh, Ir, Pd, Pt or Au with oxygen or a halogen, the gap in r²SCAN was typically 30 to 50% narrower than HSE06's, which may itself be too wide."], "values": {"filled_shells": {"Rh 4d": {"electrons_per_atom": 7.2, "centre_eV": -2.44, "lower_mark_eV": -6.0, "upper_mark_eV": -0.2}, "Nb 4d": {"electrons_per_atom": 2.6, "centre_eV": -5.03, "lower_mark_eV": -6.4, "upper_mark_eV": -2.3}, "O 2p": {"electrons_per_atom": 5.0, "centre_eV": -3.7, "lower_mark_eV": -5.9, "upper_mark_eV": -1.7}}, "shares_within_0.3_eV_of_the_valence_band_top_percent": {"Rh 4d": 59, "O 2p": 36, "Ca 3d": 2, "Nb 4d": 1, "the rest": 2}, "shares_within_0.3_eV_of_the_conduction_band_bottom_percent": {"Rh 4d": 46, "Nb 4d": 28, "O 2p": 15, "Ca 3d": 1, "the rest": 10}, "shares_of_the_highest_filled_state_percent": {"Rh 4d": 55, "O 2p": 40, "Nb 4d": 2, "Ca 3d": 1, "the rest": 2}, "shares_of_the_lowest_empty_state_percent": {"Rh 4d": 50, "Nb 4d": 27, "O 2p": 12, "Ca 3d": 1, "the rest": 11}}, "structure": {"cell": {"a": 5.419, "b": 5.578, "c": 9.404, "beta": 124.6}, "sites": [["Ca", "4e", 0.2341, 0.0534, 0.7476], ["Rh", "2a", 0, 0, 0], ["Nb", "2d", 0.5, 0, 0.5], ["O", "4e", 0.1598, 0.2, 0.455], ["O", "4e", 0.2523, 0.7093, 0.4504], ["O", "4e", 0.3456, 0.0276, 0.253]], "relaxed_in": "r²SCAN", "starting_structure": "a calculated one from the Alexandria database"}, "ground_state": {"method": "r²SCAN", "program": "our DFT code", "energy_above_hull_meV_per_atom": 0, "magnetic_order": "none"}, "run_times": {"this_property": ["Our DFT code, r²SCAN single point with density of states, 2 runs (20 atoms, 100 k-points, 700-point k-mesh for the density of states): 33 to 38 s each on 16 vCPUs (AMD EPYC).", "Of these, the runs added for the analysis of the shells (methods run: r²SCAN) used 8.8 vCPU-minutes.", "Of these, the runs added for the analysis of the band edges (methods run: r²SCAN) used 10 vCPU-minutes.", "A calculation may also rest on runs that weren't added for it."]}}